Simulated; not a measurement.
{"subject": "Diffusion of one B adatom on monolayer 1T-SnS₂", "series": ["Adatoms on monolayer 1T-SnS₂, in which the adatom changes", "B adatoms on free-standing monolayers, in which the monolayer changes"], "substrate": "The cell has Sn₁₆S₃₂ and one adatom, in 14.62 × 14.62 Å at 60°, and is 18.4 Å high. The sheet is free-standing, with no atom held, and its unstrained r²SCAN+rVV10 lattice constant is 3.655 Å. The clean slab was relaxed in each semilocal method, also from one random shake, which found nothing lower by over 0.02 eV.", "method": {"r²SCAN+rVV10": "Plane-wave PAW in the DFT code, with a cutoff of 450 eV (the middle of a smooth one), 2 × 2 k-points centred on Γ, Gaussian smearing of 0.01 eV extrapolated to zero, and a dipole correction. Spin is collinear, with a free moment. Each site and saddle is converged to 0.03 eV/Å on DFT's own forces, and each saddle's DFT curvature along its path is negative or nearly zero, unless a doubt says otherwise. Forces had an SCF tolerance of 1e-6 eV an atom, which is looser than the default. Each energy had the default, and the program's search for lower electronic states.", "rev-vdW-DF2": "Converged in the same way at its own lattice constant (+0.8%), with a cutoff of 420 eV. Its points began at r²SCAN+rVV10's, and it had no search of its own for other sites or paths.", "PBEsol": "Converged in the same way at its own lattice constant (-0.3%), with a cutoff of 420 eV. Its points began at r²SCAN+rVV10's, and it had no search of its own for other sites or paths.", "HSE06+D3(BJ)": "Single points on r²SCAN+rVV10's structures, at 420 eV, with the search for lower electronic states. D3 has its published weights, under which its coefficients can jump along a path, so the barriers are HSE06's without it. Only each route's highest saddle was repeated.", "search": "The learned potential PET-MAD-S v1.6.0 and then PET-OMat-S v1.0.0, corrected to this case's 26 r²SCAN+rVV10 points, proposed the structures. From 8 unlike places it found 2 sites and traced 2 paths between sites. Exchange with the surface's atoms isn't covered. Every energy here is DFT's, but which sites a saddle joins, and the stability of each point in other directions, rest on that corrected potential.", "left_out": "The energies have no zero-point or thermal part, and no spin–orbit coupling. The cell is neutral, and the surface has no defects but those named."}, "known_errors": ["Against 87 measured barriers on flat faces, mostly of metals, r²SCAN+rVV10's median error is 26% (0.08 eV), more often too high than too low, which misses our mark of 20%. Between cases that share an adatom or a substrate and differ by over 0.1 eV, it has the right order in 169 of 186 pairs, with a mean error of 47% of the mean difference. The measurements have errors too, and those of different laboratories sometimes differ severalfold. Only 9 of them aren't on metals (Ge(001), Si(001), TiO2(110), graphene), and there the median error is 31% (0.09 eV), or 26% in PBEsol.", "Against 26 measured adsorption energies of metal atoms, nearly all on metals, r²SCAN+rVV10's median error is 26% (0.53 eV; always guessing the measured median gives 15%), and it binds too strongly in 21. That misses our mark of 10%.", "A harder search from other starts, begun on another potential, was made for 10 random cases of this sort. It changed 1 of 8 barriers by over 0.03 eV (+0.03 eV), and 1 more had a value in only one of the searches. Rearranged structures are only met by chance, and it met one over 0.1 eV below the usual search's lowest in none of those cases. In one its lowest site was 0.4 eV (15%) higher.", "In 5 random cases on sheets, a wider cell changed barriers by a mean of 0.01 eV (2% of their mean size) and at most 0.02 eV, and adsorption energies by a mean of 0.03 eV (1% of their mean size) and at most 0.08 eV. In 1 case the larger cell gave no barrier."], "meanings": "An adsorption energy is from the clean slab and the free atom, and is negative where the atom binds. A barrier for hopping is the highest saddle on the lowest route that was found from the adatom's lowest site to a copy of it, less that site's energy. A structure counts as rearranged, and not as a site, if an atom of the slab has left its place, or if the adatom lies over 2 Å below where it would touch the slab from above (by covalent radii).", "doubts": ["Some of these results are doubtful; see the notes after them."], "energies_eV": {"barrier for hopping, in the easiest direction": {"r²SCAN+rVV10": 2.174, "rev-vdW-DF2": 1.777, "PBEsol": 1.955, "HSE06": 2.299}, "adsorption energy": {"r²SCAN+rVV10": -5.189, "rev-vdW-DF2": -5.598, "PBEsol": -6.022, "HSE06+D3(BJ)": -5.104}}, "agreement_between_methods": ["The barrier for hopping spans 0.522 eV among these 4 methods, or 25% of their mean size.", "The adsorption energy spans 0.918 eV among these 4 methods, or 17% of their mean size.", "They agree on the sign of each energy that more than one of them gives."], "rates_per_second": {"about": "At 25, 100, 250 and 400 °C, for crossing one copy of that saddle from the site that its barrier counts from, by transition-state theory with no tunnelling or recrossing. Every method takes r²SCAN+rVV10's prefactors, which treat the adatom alone, on a held slab, as a quantum harmonic oscillator. The prefactors haven't been checked against measurements, and an error of 0.1 eV in a barrier changes a rate 49-fold at 25 °C and 5.6-fold at 400 °C.", "hopping, in the easiest direction": {"prefactor": "2.5e13, 2.3e13, 2.2e13, 2.2e13 (from vibrations of 17.4, 17.4 and 19.1 THz at the site, and 9.5 and 28.1 THz across the saddle)", "r²SCAN+rVV10": "4.4e-24, 1.0e-16, 2.5e-8, 1.2e-3", "rev-vdW-DF2": "2.3e-17, 2.3e-11, 1.7e-4, 1.1e0", "PBEsol": "2.2e-20, 9.2e-14, 3.3e-6, 5.1e-2", "HSE06": "3.4e-26, 2.1e-18, 1.6e-9, 1.3e-4", "fastest_over_slowest": "6.7e8, 1.1e7, 1.1e5, 8.1e3"}}, "routes_in_r²SCAN+rVV10": {"barrier for hopping, in the easiest direction": "Routes of this height span the whole plane. On the corrected potential one of them has 2 moves, of 2.3 and 2.2 Å, and advances by (1.8, -3.2) Å."}, "sites_and_saddles_in_r²SCAN+rVV10": {"lowest site": {"nearest_neighbours_A": "3 S at 1.93, 1 Sn at 2.20", "height_over_the_clean_slab's_outermost_atom_A": -0.5, "most_displaced_atom_of_the_slab": "Sn, by 1.24 Å, with its neighbours 1 B at 2.20, 3 S at 2.44 Å", "adatom's_Bader_charge_e": 1.06, "adatom's_Hirshfeld_moment_muB": 0.0, "atoms_around_the_adatom_A": "B 0.00 0.00 0.00; S -1.62 0.93 0.50; S 0.00 -1.87 0.50; S 1.62 0.93 0.50; Sn 0.00 0.00 -2.20; S 2.06 -1.19 -2.76; S -2.06 -1.19 -2.76; S 0.00 2.37 -2.76; Sn 1.83 -3.15 -0.97; Sn 3.64 -0.01 -0.97; Sn -1.81 3.16 -0.97; Sn -3.64 -0.01 -0.97; Sn -1.83 -3.15 -0.97; Sn 1.81 3.16 -0.97"}, "saddle of the hop": {"energy_over_the_lowest_site_eV": 2.174, "place": "0.4 Å from the site above a chalcogen of the lower plane", "nearest_neighbours_A": "2 S at 1.76", "height_over_the_clean_slab's_outermost_atom_A": 0.24, "most_displaced_atom_of_the_slab": "S, by 0.39 Å", "adatom's_Bader_charge_e": 1.51, "adatom's_Hirshfeld_moment_muB": 0.0, "highest_filled_and_lowest_empty_level_at_the_sampled_k_points_from_the_vacuum_eV": {"HSE06+D3(BJ)": [-5.24, -5.1]}, "adatom's_rough_share_of_the_motion_along_the_path": 0.7, "atoms_around_the_adatom_A": "B 0.00 0.00 0.00; S -1.72 -0.41 0.05; S 1.72 -0.41 0.05; S 0.00 2.36 -0.28; Sn 0.00 -1.81 -2.07; Sn -1.86 1.57 -1.88; Sn 1.86 1.57 -1.88; S 0.00 0.58 -3.32; S 0.00 -3.83 -0.30"}, "other site 1": {"energy_over_the_lowest_site_eV": 1.61, "place": "the site above a chalcogen of the lower plane", "nearest_neighbours_A": "2 S at 1.83, 1 S at 1.84", "height_over_the_clean_slab's_outermost_atom_A": 0.33, "most_displaced_atom_of_the_slab": "S, by 0.40 Å", "adatom's_Bader_charge_e": 1.68, "adatom's_Hirshfeld_moment_muB": 0.0, "atoms_around_the_adatom_A": "B 0.00 0.00 0.00; S 1.59 -0.89 -0.19; S -1.59 -0.89 -0.19; S 0.00 1.83 -0.13; Sn 0.00 -2.15 -1.99; Sn -1.93 1.19 -1.91; Sn 1.93 1.19 -1.91; S 0.00 0.08 -3.26; S 0.00 -4.13 -0.40"}}, "clean_surface": {"band_edges_on_a_Γ_centred_3x3_mesh_from_the_vacuum_eV": {"r²SCAN+rVV10": [-7.12, -5.16], "HSE06+D3(BJ)": [-7.41, -4.94]}, "the_same_at_the_k_points_of_the_adatom's_runs,_which_can_miss_the_edges": {"r²SCAN+rVV10": [-7.12, -5.16], "HSE06+D3(BJ)": [-7.41, -4.94]}}, "free_atom": {"moment_muB": {"r²SCAN+rVV10": 1.0, "rev-vdW-DF2": 1.0, "PBEsol": 1.0, "HSE06+D3(BJ)": 1.0}}, "notes_on_the_results": {"doubts": ["In r²SCAN+rVV10 the lowest site, saddle of the hop and other site 1 have partly filled or nearly touching levels, so the energy and moment there may depend on the cell and the k-mesh, and no polaron was sought.", "For the saddle of the hop, the program warned in HSE06+D3(BJ) that it couldn't confirm the electronic state as the lowest.", "In HSE06+D3(BJ) the lowest site has partly filled or nearly touching levels, so the energy and moment there may depend on the cell and the k-mesh, and no polaron was sought."]}, "run_times": ["r²SCAN+rVV10 scan of a sheet's lattice constant in the DFT code (3 atoms): 14 s on 8 vCPUs (AMD EPYC).", "r²SCAN+rVV10 relaxation of a clean slab (48 atoms): 58 s on 16 vCPUs (AMD EPYC).", "search for sites and paths on the learned potential PET-MAD-S v1.6.0 (49 atoms): 117 s on 8 vCPUs (Intel Xeon).", "r²SCAN+rVV10 single points that steer the search in the DFT code, 7 runs (49 atoms): 10 to 14 s each on one H100.", "search for sites and paths on the learned potential PET-OMat-S v1.0.0, corrected to the DFT points so far, 3 runs (49 atoms): 115 to 345 s each on 8 vCPUs (AMD EPYC).", "r²SCAN+rVV10 points that settle a minimum, and its search for lower states, in the DFT code, 2 runs (49 atoms): 23 to 45 s each on one H100.", "r²SCAN+rVV10 points that settle a saddle, and its search for lower states, in the DFT code (49 atoms): 38 s on one H100.", "r²SCAN+rVV10 single point of a clean slab, with the search for lower states, in the DFT code (48 atoms): 44 s on 16 vCPUs (AMD EPYC).", "r²SCAN+rVV10 states of a free atom in the DFT code (1 atoms): 117 s on 8 vCPUs (AMD EPYC).", "r²SCAN+rVV10 single point of a clean slab, for its band edges, in the DFT code (48 atoms): 8 s on one H200.", "r²SCAN+rVV10 single points for the adatom's vibrations in the DFT code, 2 runs (49 atoms): 15 to 16 s each on one H100.", "rev-vdW-DF2 scan of a sheet's lattice constant in the DFT code (3 atoms): 21 s on 8 vCPUs (AMD EPYC).", "rev-vdW-DF2 relaxation of a clean slab, 2 runs (48 atoms): 14 to 67 s each on 16 vCPUs (AMD EPYC).", "rev-vdW-DF2 single point of a clean slab, with the search for lower states, in the DFT code (48 atoms): 38 s on 16 vCPUs (AMD EPYC).", "rev-vdW-DF2 states of a free atom in the DFT code (1 atoms): 83 s on 8 vCPUs (AMD EPYC).", "rev-vdW-DF2 points that settle a minimum, and its search for lower states, in the DFT code (49 atoms): 21 s on one H100.", "rev-vdW-DF2 points that settle a saddle, and its search for lower states, in the DFT code (49 atoms): 53 s on one H100.", "PBEsol scan of a sheet's lattice constant in the DFT code (3 atoms): 15 s on 8 vCPUs (AMD EPYC).", "PBEsol relaxation of a clean slab, 2 runs (48 atoms): 8 to 37 s each on 16 vCPUs (AMD EPYC).", "PBEsol single point of a clean slab, with the search for lower states, in the DFT code (48 atoms): 32 s on 16 vCPUs (AMD EPYC).", "PBEsol states of a free atom in the DFT code (1 atoms): 43 s on 8 vCPUs (AMD EPYC).", "PBEsol points that settle a minimum, and its search for lower states, in the DFT code (49 atoms): 20 s on one H100.", "PBEsol points that settle a saddle, and its search for lower states, in the DFT code (49 atoms): 30 s on one H100.", "HSE06+D3(BJ) single point of a clean slab, with the search for lower states, in the DFT code (48 atoms): 22 s on one H200.", "HSE06+D3(BJ) states of a free atom in the DFT code (1 atoms): 96 s on 8 vCPUs (AMD EPYC).", "HSE06+D3(BJ) single point of a clean slab, for its band edges, in the DFT code (48 atoms): 8 s on one H200.", "HSE06+D3(BJ) single points, with the search for lower states, in the DFT code (49 atoms): 80 s on one H100."]}